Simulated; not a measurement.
{"formula": "AgGaS2", "space_group": "I-42d", "property": "piezoelectric response", "method": {"name": "r²SCAN, from the Berry phases and stresses of strained cells, the Born charges and the vibrations at Γ, at 0 K", "program": "dft", "known_error": "In our tests of r²SCAN on three crystals like wurtzite, d₃₃ was 2 to 20% from the measured one, and a soft crystal's coefficients, or those whose electrons' and atoms' parts largely cancel, can be much further off."}, "notes": ["The coefficients are the independent ones of one domain, in Voigt's notation, with x along a and y in the plane of a and b. e is for a held strain, and d for a free crystal.", "The remaining notes are on the crystal's structure and ground state.", "r²SCAN puts Cu's and Ag's filled d levels too high, so such a compound's gap is typically 0.6 to 1.1 eV too narrow, and can close."], "structure": {"cell": {"a": 5.758, "c": 10.384}, "sites": [["Ag", "4a", 0, 0, 0], ["Ga", "4b", 0, 0, 0.5], ["S", "8d", 0.2894, 0.25, 0.125]], "relaxed_in": "r²SCAN", "starting_structure": "a measured one from the Crystallography Open Database"}, "values": {"largest_longitudinal_e_C_per_m2": 0.29, "largest_longitudinal_d_pC_per_N": 5.8, "largest_shear_d_pC_per_N": 13.2, "size_of_hydrostatic_d_pC_per_N": 0.0, "largest_longitudinal_g_mV_m_per_N": 69.8, "largest_thickness_coupling_k2_percent": 1.0, "largest_shear_thickness_coupling_k2_percent": 5.0, "largest_clamped_film_e31f_C_per_m2": 0.35, "largest_harvesting_figure_GPa": 1.5, "e_C_per_m2": {"e14": 0.32, "e36": 0.12}, "d_pC_per_N": {"d14": 13.2, "d36": 3.6}, "elastic_constants_GPa": {"C11": 90.4, "C12": 60.6, "C13": 59.8, "C33": 79.4, "C44": 23.8, "C66": 33.0}}, "measured": ["Measured: C11 86.5 GPa (chalcopyrite).", "Measured: C11 87.9 GPa (tetragonal, single crystal, 298 K).", "Measured: C12 58.4 GPa (chalcopyrite, Brillouin scattering).", "Measured: C12 58.4 GPa (tetragonal, single crystal, 298 K).", "Measured: C13 59.2 GPa (chalcopyrite, Brillouin scattering).", "Measured: C13 59.2 GPa (tetragonal, single crystal, 298 K).", "Measured: C13 59.6 GPa (average of published measurements).", "Measured: C33 75.8 GPa (tetragonal, single crystal, 298 K).", "Measured: C33 75.1 GPa (chalcopyrite).", "Measured: C33 75.8 GPa (chalcopyrite, Brillouin scattering).", "Measured: C44 24.1 GPa (tetragonal, single crystal, 298 K).", "Measured: C44 24.9 GPa (average of published measurements).", "Measured: C66 31.4 GPa (average of published measurements).", "Measured: C66 30.8 GPa (chalcopyrite, Brillouin scattering)."], "ground_state": {"method": "r²SCAN", "program": "dft", "energy_above_hull_meV_per_atom": 0, "magnetic_order": "none"}, "notes_on_the_results": {"notes": ["The longitudinal e is largest in size along (x, y, z) = (0.58, 0.58, 0.58), at +0.29 C/m². Of that, −0.68 comes from the electrons with the atoms held, and +0.97 from the atoms' shifts.", "A plate's most nearly longitudinal thickness vibration has a coupling k² of up to 1.0%, with the plate's normal along (x, y, z) = (0.57, 0.57, 0.60). Along it, the static permittivity with the cell held is 9.0, and the stiffness against stretching is 104 GPa. A shear thickness vibration's k² is up to 5.0%, with the normal along the lattice's [110].", "In a film that its substrate holds in the plane, the transverse coefficient e₃₁,f, which is the charge on its faces for a stretch in the plane, is up to 0.35 C/m² in size, with the film's normal along (x, y, z) = (0.56, 0.56, 0.62). The harvesting figure e₃₁,f²/ε is up to 1.5 GPa, with the normal along (x, y, z) = (0.55, 0.55, 0.62), where the film's relative permittivity is 9.1.", "In size, the largest longitudinal d is 5.8 pC/N, along (x, y, z) = (0.58, 0.58, 0.58). The largest voltage coefficient g of a plate with electrodes on its faces, which is d over the free crystal's permittivity, both along its normal, is 69.8 mV m/N, along (x, y, z) = (0.58, 0.58, 0.58). The largest shear coefficient of any cut is 13.2 pC/N in size, with the field along a, and the shear in the plane normal to the field. The crystal isn't polar, so an equal pressure on all sides gives no polarisation."]}, "run_times": {"this_property": ["r²SCAN DFPT Γ-point phonons, permittivity and Born charges with their ground state (8 atoms, 5×5×5 k-mesh, 6×6×6 k-mesh for the field's response in a reduced basis): 2.2 min on 16 vCPUs (Intel Xeon).", "r²SCAN single point with Berry-phase polarisation, 5 runs (8 atoms, 6×6×6 k-mesh): 15 to 62 s each on 4 vCPUs, summing to 3.1 min.", "Together these used 47 vCPU-minutes."]}}